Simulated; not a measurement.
{"formula": "Mg5CrS6", "space_group": "C2/m", "property": "surface energy and band edges", "of": {"face": "(1 0 -1)", "termination": "S, with Mg5CrS4 at 0.09 Å beneath it as cut"}, "method": {"name": "r²SCAN on a slab, with HSE06 for the band edges that are marked so", "program": "dft", "known_error": "Magnets with a gap are untested, and on ten faces of other crystals ionisation energies were on average 0.8 eV too low in r²SCAN and 0.4 eV off in HSE06, and up to 1.7 and 1.1 too low."}, "notes": ["The slab was started in the crystal's magnetic order, and no other was tried at the face.", "The band edges are the crystal's own, and leave out the face's states in the gap.", "The moments are sizes, for each element's outermost atoms, however deep those lie. Each is within a sphere whose radius is about 0.4 of its atom's shortest bond, so a change in that bond at the face changes the value by that alone.", "The cut breaks 12.2 Mg–S (2.56 to 2.66 Å) and 2.4 Cr–S (2.48 Å) bonds per nm², for the two new faces together.", "The slab's atoms weren't shaken in DFT, so any distortion that orders the orbitals at the face may have been missed. In our tests with a U on six faces whose ions have a choice of orbitals, shaking lowered two surface energies, by 12 and 23%.", "The slab is bare and stoichiometric. A learned potential (PET-OMat) chose its cut and starting positions, from which r²SCAN relaxed it, with its middle held. A reconstruction may have been missed.", "The remaining notes are on the crystal's structure and ground state.", "r²SCAN can choose the wrong magnetic order, or give one to a crystal that really has none.", "r²SCAN puts the magnetic metals Cr, Fe and Co too low in energy beside many of their compounds, so this crystal's energy above the hull may be too high."], "caution": "The crystal's structure or ground state is in some doubt; see the notes after the results.", "values": {"surface_energy_J_per_m2": 0.47, "ionisation_energy_eV": 3.43, "electron_affinity_eV": 2.96, "ionisation_energy_hse06_eV": 4.33, "electron_affinity_hse06_eV": 2.26, "gap_at_face_eV": 0.15, "empty_surface_states_below_conduction_bottom_eV": 0.32, "tensile_surface_stress_averaged_over_directions_N_per_m": 2.2, "outer_atoms_move_out_from_slab_middle_A": {"S": 0.06}, "moment_within_spheres_of_topmost_atoms_μB": {"Cr": 3.53}, "their_moment_within_spheres_in_the_crystal_μB": {"Cr": 3.44}}, "structure": {"cell": {"a": 6.326, "b": 11.064, "c": 6.323, "beta": 108.52}, "sites": [["Mg", "2a", 0, 0, 0], ["Mg", "4g", 0, 0.333, 0], ["Mg", "4h", 0, 0.1685, 0.5], ["Cr", "2d", 0, 0.5, 0.5], ["S", "4i", 0.2589, 0, 0.7412], ["S", "8j", 0.2544, 0.3337, 0.7524]], "relaxed_in": "r²SCAN", "starting_structure": "a calculated one from the Alexandria database", "slab": {"atoms": 144, "thickness_A": 15.4, "surface_cell": {"a": 11.06, "b": 14.78, "gamma": 90.0}}}, "ground_state": {"method": "r²SCAN", "program": "dft", "energy_above_hull_meV_per_atom": 34, "magnetic_order": "antiferromagnetic"}, "notes_on_the_results": {"notes": ["The remaining notes are on the crystal's structure and ground state.", "Without a U, the gap in r²SCAN of a compound with moments on an open d shell can be several times too narrow."]}, "run_times": {"this_property": ["The learned potential PET-OMat, first guess at the structure, which DFT may not use (24 atoms): 9 s on 4 vCPUs (AMD EPYC).", "The learned potential PET-OMat, screening and relaxations of candidate slabs, 4 runs: from 33 s (at most 96 atoms, 1 face) to 4.0 min (at most 96 atoms, 14 faces) on 16 vCPUs (Intel Xeon), summing to 6.3 min.", "r²SCAN relaxation in a fixed cell, 6 runs (spin-polarised, cell with vacuum): from 50 s (96 atoms, 4 k-points, 6 steps) to 3.9 min (96 atoms, 6 k-points, 5 steps) on 16 vCPUs, summing to 13 min.", "r²SCAN single point, 12 runs (spin-polarised): from 9 s (24 atoms, 90 k-points) to 6.4 min (144 atoms, 8 k-points, cell with vacuum) on 16 vCPUs, summing to 25 min.", "r²SCAN single point with band energies, 5 runs (spin-polarised): from 15 s (24 atoms, 24 k-points, bands at 1 k-point) to 16 min (144 atoms, 6 k-points, bands at 12 k-points, cell with vacuum) on 16 vCPUs, summing to 30 min.", "HSE06 single point with band energies (24 atoms, 24 k-points, bands at 4 k-points, spin-polarised): 26 s on 16 vCPUs (AMD EPYC).", "HSE06 single point, 3 runs (spin-polarised, cell with vacuum): from 10 min (96 atoms, 2 k-points) to 32 min (96 atoms, 4 k-points) on 16 vCPUs (Intel Xeon), summing to 54 min.", "Together these used 34 vCPU-hours.", "These runs were for 3 cuts of its faces together."]}}